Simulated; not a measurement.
{"series": "on α-cristobalite SiO₂(101) with 4.9 single silanols per nm²: first VCl₄ binds at O–H and loses Cl as HCl; and in this step H₂O replaces the grafted group's Cl with OH, releasing HCl, with or without a helper, whose own adsorption counts in energies from the gas", "what_changes": "the helping molecule", "about": "These values are gathered from the members' own records, and the series may have further members that aren't given here. A pair of members is compared in the methods that have both. The methods disagree on it if two put it in opposite orders, each by more than any stated margin, and it's otherwise too close to tell if one is within that margin. Signs are counted likewise. A percentage is null where the mean size is within the margin. Agreement between methods doesn't show that they're right.", "quantities": [{"quantity": "the barrier from the lowest earlier minimum on the surface to the saddle, in eV", "methods_and_checks": ["Plane-wave PAW DFT on slabs in the DFT code, with no zero-point terms. A learned potential proposed the structures, r²SCAN+rVV10 converged them, and any other method is a single point on those. This sort of step missed our check against measurements. Against 4 measured apparent activation energies, of silanes with silica's OH and of water with Al–CH₃, with zero-point terms added, r²SCAN+rVV10 was off by 0.27 eV on average (31% of their mean size), and too low in 2. On the same structures the error was 0.26 eV (30%) in HSE06-D3(BJ), 0.28 eV (33%) in rev-vdW-DF2, 0.48 eV (56%) in RPBE. Of 5 differences over 0.3 eV between those cases, r²SCAN+rVV10 had the right sign in 3, and was off by 0.45 eV (55%) on average. One reference was measured in supercritical CO₂, and one is our slope through two measured rates. No barrier of a metal precursor, or on a nitride, was checked. As a rough test of energies, one molecule's ligand exchanges in r²SCAN+rVV10 released this share of a whole cycle's measured heat, which includes the film's condensation: 72% for Al₂O₃. RPBE has no dispersion term, so can put a state that dispersion binds, as it does a large adsorbed molecule, far too high. The methods' agreement is therefore also counted without it. A value “on a cluster” is a hybrid's on the slab, corrected to the named method on a cluster that is cut from it, and so isn't independent of that hybrid's."], "members": [{"member": "none", "r²SCAN+rVV10": 0.78, "CCSD(T) on a cluster": 0.88, "HSE06-D3(BJ)": 0.79, "rev-vdW-DF2": 0.67, "RPBE": 0.64, "ωB97M-V on a cluster": 0.88}, {"member": "one H₂O from the gas, which passes the proton on", "r²SCAN+rVV10": 0.86, "CCSD(T) on a cluster": 1.04, "HSE06-D3(BJ)": 0.94, "rev-vdW-DF2": 0.78, "RPBE": 0.82, "ωB97M-V on a cluster": 1.02}], "agreement": {"margin": 0.03, "all methods but CCSD(T) on a cluster and RPBE and ωB97M-V on a cluster": {"on_each_member's_sign": {"agree": 2, "disagree": 0}, "on_each_pair's_order": {"agree": 1, "disagree": 0}}, "all methods": {"on_each_member's_sign": {"agree": 2, "disagree": 0}, "on_each_pair's_order": {"agree": 1, "disagree": 0}}, "HSE06-D3(BJ) against r²SCAN+rVV10": {"on_each_member's_sign": {"agree": 2, "disagree": 0}, "on_each_pair's_order": {"agree": 1, "disagree": 0}, "mean_difference": 0.045, "mean_absolute_difference_as_percent_of_the_mean_size": 5.5, "mean_absolute_difference_in_changes_between_members_as_percent_of_their_mean_size": 87.5}, "rev-vdW-DF2 against r²SCAN+rVV10": {"on_each_member's_sign": {"agree": 2, "disagree": 0}, "on_each_pair's_order": {"agree": 1, "disagree": 0}, "mean_difference": -0.095, "mean_absolute_difference_as_percent_of_the_mean_size": 11.6, "mean_absolute_difference_in_changes_between_members_as_percent_of_their_mean_size": 37.5}, "CCSD(T) on a cluster against r²SCAN+rVV10": {"on_each_member's_sign": {"agree": 2, "disagree": 0}, "on_each_pair's_order": {"agree": 1, "disagree": 0}, "mean_difference": 0.14, "mean_absolute_difference_as_percent_of_the_mean_size": 17.1, "mean_absolute_difference_in_changes_between_members_as_percent_of_their_mean_size": 100.0}, "RPBE against r²SCAN+rVV10": {"on_each_member's_sign": {"agree": 2, "disagree": 0}, "on_each_pair's_order": {"agree": 1, "disagree": 0}, "mean_difference": -0.09, "mean_absolute_difference_as_percent_of_the_mean_size": 11.0, "mean_absolute_difference_in_changes_between_members_as_percent_of_their_mean_size": 125.0}, "ωB97M-V on a cluster against r²SCAN+rVV10": {"on_each_member's_sign": {"agree": 2, "disagree": 0}, "on_each_pair's_order": {"agree": 1, "disagree": 0}, "mean_difference": 0.13, "mean_absolute_difference_as_percent_of_the_mean_size": 15.9, "mean_absolute_difference_in_changes_between_members_as_percent_of_their_mean_size": 75.0}}}, {"quantity": "the largest rise on the whole way from the reactants to the products, any desorption included, in eV", "methods_and_checks": ["Plane-wave PAW DFT on slabs in the DFT code, with no zero-point terms. A learned potential proposed the structures, r²SCAN+rVV10 converged them, and any other method is a single point on those. This sort of step missed our check against measurements. Against 4 measured apparent activation energies, of silanes with silica's OH and of water with Al–CH₃, with zero-point terms added, r²SCAN+rVV10 was off by 0.27 eV on average (31% of their mean size), and too low in 2. On the same structures the error was 0.26 eV (30%) in HSE06-D3(BJ), 0.28 eV (33%) in rev-vdW-DF2, 0.48 eV (56%) in RPBE. Of 5 differences over 0.3 eV between those cases, r²SCAN+rVV10 had the right sign in 3, and was off by 0.45 eV (55%) on average. One reference was measured in supercritical CO₂, and one is our slope through two measured rates. No barrier of a metal precursor, or on a nitride, was checked. As a rough test of energies, one molecule's ligand exchanges in r²SCAN+rVV10 released this share of a whole cycle's measured heat, which includes the film's condensation: 72% for Al₂O₃. RPBE has no dispersion term, so can put a state that dispersion binds, as it does a large adsorbed molecule, far too high. The methods' agreement is therefore also counted without it. A value “on a cluster” is a hybrid's on the slab, corrected to the named method on a cluster that is cut from it, and so isn't independent of that hybrid's."], "members": [{"member": "none", "r²SCAN+rVV10": 1.18, "CCSD(T) on a cluster": 1.13, "HSE06-D3(BJ)": 1.13, "rev-vdW-DF2": 1.0, "RPBE": 0.64, "ωB97M-V on a cluster": 1.14}, {"member": "one H₂O from the gas, which passes the proton on", "r²SCAN+rVV10": 1.66, "CCSD(T) on a cluster": 1.51, "HSE06-D3(BJ)": 1.65, "rev-vdW-DF2": 1.5, "RPBE": 0.87, "ωB97M-V on a cluster": 1.54}], "agreement": {"margin": 0.03, "all methods but CCSD(T) on a cluster and RPBE and ωB97M-V on a cluster": {"on_each_member's_sign": {"agree": 2, "disagree": 0}, "on_each_pair's_order": {"agree": 1, "disagree": 0}}, "all methods": {"on_each_member's_sign": {"agree": 2, "disagree": 0}, "on_each_pair's_order": {"agree": 1, "disagree": 0}}, "HSE06-D3(BJ) against r²SCAN+rVV10": {"on_each_member's_sign": {"agree": 2, "disagree": 0}, "on_each_pair's_order": {"agree": 1, "disagree": 0}, "mean_difference": -0.03, "mean_absolute_difference_as_percent_of_the_mean_size": 2.1, "mean_absolute_difference_in_changes_between_members_as_percent_of_their_mean_size": 8.3}, "rev-vdW-DF2 against r²SCAN+rVV10": {"on_each_member's_sign": {"agree": 2, "disagree": 0}, "on_each_pair's_order": {"agree": 1, "disagree": 0}, "mean_difference": -0.17, "mean_absolute_difference_as_percent_of_the_mean_size": 12.0, "mean_absolute_difference_in_changes_between_members_as_percent_of_their_mean_size": 4.2}, "CCSD(T) on a cluster against r²SCAN+rVV10": {"on_each_member's_sign": {"agree": 2, "disagree": 0}, "on_each_pair's_order": {"agree": 1, "disagree": 0}, "mean_difference": -0.1, "mean_absolute_difference_as_percent_of_the_mean_size": 7.0, "mean_absolute_difference_in_changes_between_members_as_percent_of_their_mean_size": 20.8}, "RPBE against r²SCAN+rVV10": {"on_each_member's_sign": {"agree": 2, "disagree": 0}, "on_each_pair's_order": {"agree": 1, "disagree": 0}, "mean_difference": -0.665, "mean_absolute_difference_as_percent_of_the_mean_size": 46.8, "mean_absolute_difference_in_changes_between_members_as_percent_of_their_mean_size": 52.1}, "ωB97M-V on a cluster against r²SCAN+rVV10": {"on_each_member's_sign": {"agree": 2, "disagree": 0}, "on_each_pair's_order": {"agree": 1, "disagree": 0}, "mean_difference": -0.08, "mean_absolute_difference_as_percent_of_the_mean_size": 5.6, "mean_absolute_difference_in_changes_between_members_as_percent_of_their_mean_size": 16.7}}}, {"quantity": "the saddle's energy from the gas, in eV", "methods_and_checks": ["Plane-wave PAW DFT on slabs in the DFT code, with no zero-point terms. A learned potential proposed the structures, r²SCAN+rVV10 converged them, and any other method is a single point on those. This sort of step missed our check against measurements. Against 4 measured apparent activation energies, of silanes with silica's OH and of water with Al–CH₃, with zero-point terms added, r²SCAN+rVV10 was off by 0.27 eV on average (31% of their mean size), and too low in 2. On the same structures the error was 0.26 eV (30%) in HSE06-D3(BJ), 0.28 eV (33%) in rev-vdW-DF2, 0.48 eV (56%) in RPBE. Of 5 differences over 0.3 eV between those cases, r²SCAN+rVV10 had the right sign in 3, and was off by 0.45 eV (55%) on average. One reference was measured in supercritical CO₂, and one is our slope through two measured rates. No barrier of a metal precursor, or on a nitride, was checked. As a rough test of energies, one molecule's ligand exchanges in r²SCAN+rVV10 released this share of a whole cycle's measured heat, which includes the film's condensation: 72% for Al₂O₃. RPBE has no dispersion term, so can put a state that dispersion binds, as it does a large adsorbed molecule, far too high. The methods' agreement is therefore also counted without it. A value “on a cluster” is a hybrid's on the slab, corrected to the named method on a cluster that is cut from it, and so isn't independent of that hybrid's."], "members": [{"member": "none", "r²SCAN+rVV10": -0.29, "CCSD(T) on a cluster": -0.13, "HSE06-D3(BJ)": -0.25, "rev-vdW-DF2": -0.29, "RPBE": -0.01, "ωB97M-V on a cluster": -0.15}, {"member": "one H₂O from the gas, which passes the proton on", "r²SCAN+rVV10": -0.76, "CCSD(T) on a cluster": -0.48, "HSE06-D3(BJ)": -0.65, "rev-vdW-DF2": -0.69, "RPBE": -0.1, "ωB97M-V on a cluster": -0.53}], "agreement": {"margin": 0.03, "all methods but CCSD(T) on a cluster and RPBE and ωB97M-V on a cluster": {"on_each_member's_sign": {"agree": 2, "disagree": 0}, "on_each_pair's_order": {"agree": 1, "disagree": 0}}, "all methods": {"on_each_member's_sign": {"agree": 1, "disagree": 0, "too_close_to_tell": 1}, "on_each_pair's_order": {"agree": 1, "disagree": 0}}, "HSE06-D3(BJ) against r²SCAN+rVV10": {"on_each_member's_sign": {"agree": 2, "disagree": 0}, "on_each_pair's_order": {"agree": 1, "disagree": 0}, "mean_difference": 0.075, "mean_absolute_difference_as_percent_of_the_mean_size": 14.3, "mean_absolute_difference_in_changes_between_members_as_percent_of_their_mean_size": 14.9}, "rev-vdW-DF2 against r²SCAN+rVV10": {"on_each_member's_sign": {"agree": 2, "disagree": 0}, "on_each_pair's_order": {"agree": 1, "disagree": 0}, "mean_difference": 0.035, "mean_absolute_difference_as_percent_of_the_mean_size": 6.7, "mean_absolute_difference_in_changes_between_members_as_percent_of_their_mean_size": 14.9}, "CCSD(T) on a cluster against r²SCAN+rVV10": {"on_each_member's_sign": {"agree": 2, "disagree": 0}, "on_each_pair's_order": {"agree": 1, "disagree": 0}, "mean_difference": 0.22, "mean_absolute_difference_as_percent_of_the_mean_size": 41.9, "mean_absolute_difference_in_changes_between_members_as_percent_of_their_mean_size": 25.5}, "RPBE against r²SCAN+rVV10": {"on_each_member's_sign": {"agree": 1, "disagree": 0, "too_close_to_tell": 1}, "on_each_pair's_order": {"agree": 1, "disagree": 0}, "mean_difference": 0.47, "mean_absolute_difference_as_percent_of_the_mean_size": 89.5, "mean_absolute_difference_in_changes_between_members_as_percent_of_their_mean_size": 80.9}, "ωB97M-V on a cluster against r²SCAN+rVV10": {"on_each_member's_sign": {"agree": 2, "disagree": 0}, "on_each_pair's_order": {"agree": 1, "disagree": 0}, "mean_difference": 0.185, "mean_absolute_difference_as_percent_of_the_mean_size": 35.2, "mean_absolute_difference_in_changes_between_members_as_percent_of_their_mean_size": 19.1}}}, {"quantity": "the adsorption energy, in eV", "methods_and_checks": ["Plane-wave PAW DFT on slabs in the DFT code, with no zero-point terms. A learned potential proposed the structures, r²SCAN+rVV10 converged them, and any other method is a single point on those. This sort of step missed our check against measurements. Against 4 measured apparent activation energies, of silanes with silica's OH and of water with Al–CH₃, with zero-point terms added, r²SCAN+rVV10 was off by 0.27 eV on average (31% of their mean size), and too low in 2. On the same structures the error was 0.26 eV (30%) in HSE06-D3(BJ), 0.28 eV (33%) in rev-vdW-DF2, 0.48 eV (56%) in RPBE. Of 5 differences over 0.3 eV between those cases, r²SCAN+rVV10 had the right sign in 3, and was off by 0.45 eV (55%) on average. One reference was measured in supercritical CO₂, and one is our slope through two measured rates. No barrier of a metal precursor, or on a nitride, was checked. As a rough test of energies, one molecule's ligand exchanges in r²SCAN+rVV10 released this share of a whole cycle's measured heat, which includes the film's condensation: 72% for Al₂O₃. RPBE has no dispersion term, so can put a state that dispersion binds, as it does a large adsorbed molecule, far too high. The methods' agreement is therefore also counted without it. A value “on a cluster” is a hybrid's on the slab, corrected to the named method on a cluster that is cut from it, and so isn't independent of that hybrid's."], "members": [{"member": "none", "note": "In its adsorbed state a bond of the surface's own has already changed.", "r²SCAN+rVV10": -1.06, "CCSD(T) on a cluster": -1.01, "HSE06-D3(BJ)": -1.04, "rev-vdW-DF2": -0.96, "RPBE": -0.65, "ωB97M-V on a cluster": -1.03}, {"member": "one H₂O from the gas, which passes the proton on", "note": "In its adsorbed state a bond of the surface's own has already changed.", "r²SCAN+rVV10": -1.62, "CCSD(T) on a cluster": -1.52, "HSE06-D3(BJ)": -1.58, "rev-vdW-DF2": -1.46, "RPBE": -0.92, "ωB97M-V on a cluster": -1.55}], "agreement": {"margin": 0.03, "all methods but CCSD(T) on a cluster and RPBE and ωB97M-V on a cluster": {"on_each_member's_sign": {"agree": 2, "disagree": 0}, "on_each_pair's_order": {"agree": 1, "disagree": 0}}, "all methods": {"on_each_member's_sign": {"agree": 2, "disagree": 0}, "on_each_pair's_order": {"agree": 1, "disagree": 0}}, "HSE06-D3(BJ) against r²SCAN+rVV10": {"on_each_member's_sign": {"agree": 2, "disagree": 0}, "on_each_pair's_order": {"agree": 1, "disagree": 0}, "mean_difference": 0.03, "mean_absolute_difference_as_percent_of_the_mean_size": 2.2, "mean_absolute_difference_in_changes_between_members_as_percent_of_their_mean_size": 3.6}, "rev-vdW-DF2 against r²SCAN+rVV10": {"on_each_member's_sign": {"agree": 2, "disagree": 0}, "on_each_pair's_order": {"agree": 1, "disagree": 0}, "mean_difference": 0.13, "mean_absolute_difference_as_percent_of_the_mean_size": 9.7, "mean_absolute_difference_in_changes_between_members_as_percent_of_their_mean_size": 10.7}, "CCSD(T) on a cluster against r²SCAN+rVV10": {"on_each_member's_sign": {"agree": 2, "disagree": 0}, "on_each_pair's_order": {"agree": 1, "disagree": 0}, "mean_difference": 0.075, "mean_absolute_difference_as_percent_of_the_mean_size": 5.6, "mean_absolute_difference_in_changes_between_members_as_percent_of_their_mean_size": 8.9}, "RPBE against r²SCAN+rVV10": {"on_each_member's_sign": {"agree": 2, "disagree": 0}, "on_each_pair's_order": {"agree": 1, "disagree": 0}, "mean_difference": 0.555, "mean_absolute_difference_as_percent_of_the_mean_size": 41.4, "mean_absolute_difference_in_changes_between_members_as_percent_of_their_mean_size": 51.8}, "ωB97M-V on a cluster against r²SCAN+rVV10": {"on_each_member's_sign": {"agree": 2, "disagree": 0}, "on_each_pair's_order": {"agree": 1, "disagree": 0}, "mean_difference": 0.05, "mean_absolute_difference_as_percent_of_the_mean_size": 3.7, "mean_absolute_difference_in_changes_between_members_as_percent_of_their_mean_size": 7.1}}}, {"quantity": "the reaction energy, in eV", "methods_and_checks": ["Plane-wave PAW DFT on slabs in the DFT code, with no zero-point terms. A learned potential proposed the structures, r²SCAN+rVV10 converged them, and any other method is a single point on those. This sort of step missed our check against measurements. Against 4 measured apparent activation energies, of silanes with silica's OH and of water with Al–CH₃, with zero-point terms added, r²SCAN+rVV10 was off by 0.27 eV on average (31% of their mean size), and too low in 2. On the same structures the error was 0.26 eV (30%) in HSE06-D3(BJ), 0.28 eV (33%) in rev-vdW-DF2, 0.48 eV (56%) in RPBE. Of 5 differences over 0.3 eV between those cases, r²SCAN+rVV10 had the right sign in 3, and was off by 0.45 eV (55%) on average. One reference was measured in supercritical CO₂, and one is our slope through two measured rates. No barrier of a metal precursor, or on a nitride, was checked. As a rough test of energies, one molecule's ligand exchanges in r²SCAN+rVV10 released this share of a whole cycle's measured heat, which includes the film's condensation: 72% for Al₂O₃. RPBE has no dispersion term, so can put a state that dispersion binds, as it does a large adsorbed molecule, far too high. The methods' agreement is therefore also counted without it. A value “on a cluster” is a hybrid's on the slab, corrected to the named method on a cluster that is cut from it, and so isn't independent of that hybrid's."], "members": [{"member": "none", "r²SCAN+rVV10": 0.01, "HSE06-D3(BJ)": -0.01, "rev-vdW-DF2": -0.04, "RPBE": -0.26}, {"member": "one H₂O from the gas, which passes the proton on", "r²SCAN+rVV10": 0.04, "CCSD(T) on a cluster": -0.01, "HSE06-D3(BJ)": 0.06, "rev-vdW-DF2": 0.04, "RPBE": -0.05, "ωB97M-V on a cluster": -0.01}], "agreement": {"margin": 0.03, "all methods but RPBE and CCSD(T) on a cluster and ωB97M-V on a cluster": {"on_each_member's_sign": {"agree": 1, "disagree": 0, "too_close_to_tell": 1}, "on_each_pair's_order": {"agree": 0, "disagree": 0, "too_close_to_tell": 1}}, "all methods": {"on_each_member's_sign": {"agree": 0, "disagree": 1, "too_close_to_tell": 1}, "on_each_pair's_order": {"agree": 0, "disagree": 0, "too_close_to_tell": 1}}, "HSE06-D3(BJ) against r²SCAN+rVV10": {"on_each_member's_sign": {"agree": 1, "disagree": 0, "too_close_to_tell": 1}, "on_each_pair's_order": {"agree": 0, "disagree": 0, "too_close_to_tell": 1}, "mean_difference": 0.0, "mean_absolute_difference_as_percent_of_the_mean_size": null, "mean_absolute_difference_in_changes_between_members_as_percent_of_their_mean_size": null}, "rev-vdW-DF2 against r²SCAN+rVV10": {"on_each_member's_sign": {"agree": 1, "disagree": 0, "too_close_to_tell": 1}, "on_each_pair's_order": {"agree": 0, "disagree": 0, "too_close_to_tell": 1}, "mean_difference": -0.025, "mean_absolute_difference_as_percent_of_the_mean_size": null, "mean_absolute_difference_in_changes_between_members_as_percent_of_their_mean_size": null}, "RPBE against r²SCAN+rVV10": {"on_each_member's_sign": {"agree": 0, "disagree": 1, "too_close_to_tell": 1}, "on_each_pair's_order": {"agree": 0, "disagree": 0, "too_close_to_tell": 1}, "mean_difference": -0.18, "mean_absolute_difference_as_percent_of_the_mean_size": null, "mean_absolute_difference_in_changes_between_members_as_percent_of_their_mean_size": null}}}]}